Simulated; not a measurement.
{"formula": "PaRuGa2", "space_group": "P2_1/m", "property": "electric field gradients and quadrupole couplings", "method": {"name": "r²SCAN", "program": "dft", "known_error": "In our tests on 74 crystals, 83 quadrupole couplings of various elements lay typically 10% from the measured ones, and within 25% four times in five, though small ones can be far off."}, "notes": ["The gradients are for atoms at rest. Vzz is the tensor's principal value of largest size. A coupling is the size of eQVzz/h, for the isotope's tabulated quadrupole moment Q (Stone, IAEA, INDC(NDS)-0833, 2021).", "Spin–orbit coupling is left out, which can move the gradients at and beside Pa. In our tests it moved some heavy elements' by next to nothing, and Bi's in Bi₂Se₃ by over half.", "The remaining notes are on the crystal's structure and ground state.", "Few compounds of Pa have been made, so a missing competing phase is likelier than usual.", "DFT can miss strong correlation in the 5f bands of protactinium, so the real states at the Fermi level may be quite different."], "caution": "Some of these results are doubtful; see the notes after them.", "values": {"sites": {"Pa": {"Vzz_1e21_V_per_m2": null}, "Ru": {"Vzz_1e21_V_per_m2": 21.5, "asymmetry": 0.22, "isotope": "101Ru", "quadrupole_coupling_size_MHz": 239, "highest_NQR_line_MHz": 70.9}, "Ga": {"Vzz_1e21_V_per_m2": 5.17, "asymmetry": 0.73, "Vzz_axis": "at 81° to its shortest bond (to Ru)", "isotope": "69Ga", "quadrupole_coupling_size_MHz": 21.4, "highest_NQR_line_MHz": 11.6}}}, "structure": {"cell": {"a": 4.418, "b": 6.904, "c": 5.026, "beta": 109.1}, "sites": [["Pa", "2e", 0.0557, 0.25, 0.1702], ["Ru", "2e", 0.8766, 0.25, 0.6415], ["Ga", "4f", 0.4027, 0.0523, 0.7362]], "relaxed_in": "r²SCAN", "starting_structure": "a calculated one from the Open Quantum Materials Database"}, "ground_state": {"method": "r²SCAN", "program": "dft", "energy_above_hull_meV_per_atom": 4, "magnetic_order": "none"}, "notes_on_the_results": {"notes": ["In 10²¹ V/m², Vzz comes out as +20.6 (asymmetry 0.36) at Pa. That isn't given as a value, since the f shell may be partly filled, and this calculation can't be relied on for which of its orbitals are filled.", "By Löwdin's projections, Ga's p orbital along the axis of Vzz holds 0.67 electrons, and the two across it 0.73 each on average. These counts move charge from anions to cations, so they compare only between sites with like neighbours, and to about 0.03 electron. In our tests an imbalance of under 0.2 electron followed the gradient poorly.", "At Ru, a coarser mesh of k-points may change the gradient by up to a quarter, or by 0.04 × 10²¹ V/m² where it is small."]}, "run_times": {"this_property": ["r²SCAN single point with electric field gradients, 2 runs (8 atoms): 44 s (2,700 k-points) and 46 s (1,320 k-points) on 16 vCPUs.", "r²SCAN single point (8 atoms, 648 k-points): 13 s on 16 vCPUs (AMD EPYC).", "Together these used 27 vCPU-minutes."]}}